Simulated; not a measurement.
{"formula": "BaSiTeO6", "space_group": "P312", "property": "elastic stiffness", "method": {"name": "r²SCAN, from the stresses under strains of about 1% with the atoms relaxed, at 0 K", "program": "dft", "known_error": "In our tests of r²SCAN on semiconductors and insulators without moments, the bulk modulus was typically 6% from the measured one (167 crystals), and the shear modulus 4%, mostly too high (57)."}, "notes": ["The constants are the independent ones, in Voigt's notation, with x along a and y in the plane of a and b.", "The first three moduli are a polycrystal's, as Hill's means of Reuss's and Voigt's bounds, and they give the sound speeds and the Debye temperature. The hydrostatic bulk modulus is a single crystal's, in the limit of zero pressure. The minimum conductivity is Cahill's estimate of what vibrations alone would carry in the same solid fully disordered, at high temperature, and isn't the crystal's.", "An elastically stable crystal can still have unstable vibrations.", "The values leave out spin–orbit coupling.", "The remaining notes are on the crystal's structure and ground state.", "The gap in r²SCAN is typically 20 to 30% too narrow, by our tests."], "values": {"bulk_modulus_GPa": 117, "shear_modulus_GPa": 56.3, "young_modulus_GPa": 145, "poisson_ratio": 0.29, "elastically_stable": true, "elastic_constants_GPa": {"C11": 262, "C12": 104, "C13": 55.5, "C33": 152, "C44": 40.7, "C15": -20.3}, "density_g_per_cm3": 5.14, "hydrostatic_bulk_modulus_GPa": 110, "bulk_modulus_bounds_GPa": [110, 123], "shear_modulus_bounds_GPa": [49.8, 62.7], "universal_anisotropy_index": 1.4, "bulk_over_shear_modulus": 2.07, "young_moduli_along_x_y_z_GPa": [193, 193, 135], "linear_compressibilities_along_x_y_z_per_TPa": [1.95, 1.95, 5.16], "longitudinal_sound_speed_km_per_s": 6.1, "transverse_sound_speed_km_per_s": 3.31, "mean_sound_speed_km_per_s": 3.69, "debye_temperature_K": 456, "minimum_lattice_thermal_conductivity_W_per_m_K": 1.2}, "structure": {"cell": {"a": 4.98, "c": 5.849}, "sites": [["Ba", "1a", 0, 0, 0], ["Si", "1d", "1/3", "2/3", 0.5], ["Te", "1f", "2/3", "1/3", 0.5], ["O", "6l", 0.0185, 0.3964, 0.6794]], "relaxed_in": "r²SCAN", "starting_structure": "a calculated one, made by putting other elements into a structure from the Materials Project or the Crystallography Open Database and relaxing it with the learned potential PET-OMat"}, "ground_state": {"method": "r²SCAN", "program": "dft", "energy_above_hull_meV_per_atom": 18, "magnetic_order": "none"}, "run_times": {"this_property": ["r²SCAN relaxation in a fixed cell for the elastic constants, 5 runs (9 atoms, 180 k-points): from 10 s (1 step) to 1.7 min (6 steps) on 4 vCPUs, summing to 3.6 min."]}}